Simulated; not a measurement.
{"series": "Responses to fields and strains: GaN with 4 X on cation sites and 4 Ti on cation sites, in a cell of 48 formula units, as a film at -2% strain", "what_changes": "the element X", "about": "These values are gathered from the members' own records, and the series may have further members that aren't given here. A pair of members is compared in the methods that have both. The methods disagree on it if two put it in opposite orders, each by more than any stated margin, and it's otherwise too close to tell if one is within that margin. Signs are counted likewise. A percentage is null where the mean size is within the margin. Agreement between methods doesn't show that they're right.", "quantities": [{"quantity": "the wurtzite phase's static permittivity along c", "methods_and_checks": ["DFT, for one domain at 0 K, from structures that the learned potential PET-MAD proposed. Each functional has its own relaxations. Against measurements, the static permittivity of stress-free cells in r²SCAN+rVV10 had errors of +0 to +1% (2 values) in GaN."], "members": [{"member": "Mg", "r²SCAN+rVV10": 11.43, "r²SCAN": 11.54, "PBEsol": 12.2, "LDA": 11.75}, {"member": "Ca", "r²SCAN+rVV10": 12.84, "r²SCAN": 12.99, "PBEsol": 13.76, "LDA": 13.18}, {"member": "Zn", "r²SCAN+rVV10": 11.8, "r²SCAN": 11.92, "PBEsol": 12.59, "LDA": 12.12}], "agreement": {"margin": 0.05, "all methods": {"on_each_member's_sign": {"agree": 3, "disagree": 0}, "on_each_pair's_order": {"agree": 3, "disagree": 0}}, "r²SCAN against r²SCAN+rVV10": {"on_each_member's_sign": {"agree": 3, "disagree": 0}, "on_each_pair's_order": {"agree": 3, "disagree": 0}, "mean_difference": 0.127, "mean_absolute_difference_as_percent_of_the_mean_size": 1.1, "mean_absolute_difference_in_changes_between_members_as_percent_of_their_mean_size": 2.8}, "PBEsol against r²SCAN+rVV10": {"on_each_member's_sign": {"agree": 3, "disagree": 0}, "on_each_pair's_order": {"agree": 3, "disagree": 0}, "mean_difference": 0.827, "mean_absolute_difference_as_percent_of_the_mean_size": 6.9, "mean_absolute_difference_in_changes_between_members_as_percent_of_their_mean_size": 10.6}, "LDA against r²SCAN+rVV10": {"on_each_member's_sign": {"agree": 3, "disagree": 0}, "on_each_pair's_order": {"agree": 3, "disagree": 0}, "mean_difference": 0.327, "mean_absolute_difference_as_percent_of_the_mean_size": 2.7, "mean_absolute_difference_in_changes_between_members_as_percent_of_their_mean_size": 1.4}}}, {"quantity": "the wurtzite phase's e33, in C/m²", "methods_and_checks": ["DFT, for one domain at 0 K, from structures that the learned potential PET-MAD proposed. Each functional has its own relaxations. This quantity wasn't checked against measurements in GaN."], "members": [{"member": "Mg", "r²SCAN+rVV10": 0.67, "r²SCAN": 0.6, "PBEsol": 0.65, "LDA": 0.72}, {"member": "Ca", "r²SCAN+rVV10": 0.84, "r²SCAN": 0.81, "PBEsol": 0.87, "LDA": 0.89}, {"member": "Zn", "r²SCAN+rVV10": 0.6, "r²SCAN": 0.53, "PBEsol": 0.57, "LDA": 0.64}], "agreement": {"margin": 0.015, "all methods": {"on_each_member's_sign": {"agree": 3, "disagree": 0}, "on_each_pair's_order": {"agree": 3, "disagree": 0}}, "r²SCAN against r²SCAN+rVV10": {"on_each_member's_sign": {"agree": 3, "disagree": 0}, "on_each_pair's_order": {"agree": 3, "disagree": 0}, "mean_difference": -0.0567, "mean_absolute_difference_as_percent_of_the_mean_size": 8.1, "mean_absolute_difference_in_changes_between_members_as_percent_of_their_mean_size": 16.7}, "PBEsol against r²SCAN+rVV10": {"on_each_member's_sign": {"agree": 3, "disagree": 0}, "on_each_pair's_order": {"agree": 3, "disagree": 0}, "mean_difference": -0.00667, "mean_absolute_difference_as_percent_of_the_mean_size": 3.8, "mean_absolute_difference_in_changes_between_members_as_percent_of_their_mean_size": 25.0}, "LDA against r²SCAN+rVV10": {"on_each_member's_sign": {"agree": 3, "disagree": 0}, "on_each_pair's_order": {"agree": 3, "disagree": 0}, "mean_difference": 0.0467, "mean_absolute_difference_as_percent_of_the_mean_size": 6.6, "mean_absolute_difference_in_changes_between_members_as_percent_of_their_mean_size": 4.2}}}, {"quantity": "the wurtzite phase's d33 with its plane clamped, in pm/V", "methods_and_checks": ["DFT, for one domain at 0 K, from structures that the learned potential PET-MAD proposed. Each functional has its own relaxations. This quantity wasn't checked against measurements in GaN."], "members": [{"member": "Mg", "r²SCAN+rVV10": 1.74, "r²SCAN": 1.57, "PBEsol": 1.78, "LDA": 1.86}, {"member": "Ca", "r²SCAN+rVV10": 2.46, "r²SCAN": 2.4, "PBEsol": 2.69, "LDA": 2.55}, {"member": "Zn", "r²SCAN+rVV10": 1.5, "r²SCAN": 1.33, "PBEsol": 1.49, "LDA": 1.57}], "agreement": {"margin": 0.05, "all methods": {"on_each_member's_sign": {"agree": 3, "disagree": 0}, "on_each_pair's_order": {"agree": 3, "disagree": 0}}, "r²SCAN against r²SCAN+rVV10": {"on_each_member's_sign": {"agree": 3, "disagree": 0}, "on_each_pair's_order": {"agree": 3, "disagree": 0}, "mean_difference": -0.133, "mean_absolute_difference_as_percent_of_the_mean_size": 7.0, "mean_absolute_difference_in_changes_between_members_as_percent_of_their_mean_size": 11.5}, "PBEsol against r²SCAN+rVV10": {"on_each_member's_sign": {"agree": 3, "disagree": 0}, "on_each_pair's_order": {"agree": 3, "disagree": 0}, "mean_difference": 0.0867, "mean_absolute_difference_as_percent_of_the_mean_size": 4.9, "mean_absolute_difference_in_changes_between_members_as_percent_of_their_mean_size": 25.0}, "LDA against r²SCAN+rVV10": {"on_each_member's_sign": {"agree": 3, "disagree": 0}, "on_each_pair's_order": {"agree": 3, "disagree": 0}, "mean_difference": 0.0933, "mean_absolute_difference_as_percent_of_the_mean_size": 4.9, "mean_absolute_difference_in_changes_between_members_as_percent_of_their_mean_size": 5.2}}}, {"quantity": "the wurtzite phase's thickness coupling kt², in %", "methods_and_checks": ["DFT, for one domain at 0 K, from structures that the learned potential PET-MAD proposed. Each functional has its own relaxations. This quantity wasn't checked against measurements in GaN."], "members": [{"member": "Mg", "r²SCAN+rVV10": 1.1, "r²SCAN": 0.9, "PBEsol": 1.1, "LDA": 1.3}, {"member": "Ca", "r²SCAN+rVV10": 1.8, "r²SCAN": 1.7, "PBEsol": 1.9, "LDA": 1.9}, {"member": "Zn", "r²SCAN+rVV10": 0.9, "r²SCAN": 0.7, "PBEsol": 0.7, "LDA": 0.9}], "agreement": {"margin": 0.15, "all methods": {"on_each_member's_sign": {"agree": 3, "disagree": 0}, "on_each_pair's_order": {"agree": 3, "disagree": 0}}, "r²SCAN against r²SCAN+rVV10": {"on_each_member's_sign": {"agree": 3, "disagree": 0}, "on_each_pair's_order": {"agree": 3, "disagree": 0}, "mean_difference": -0.167, "mean_absolute_difference_as_percent_of_the_mean_size": 13.2, "mean_absolute_difference_in_changes_between_members_as_percent_of_their_mean_size": 11.1}, "PBEsol against r²SCAN+rVV10": {"on_each_member's_sign": {"agree": 3, "disagree": 0}, "on_each_pair's_order": {"agree": 3, "disagree": 0}, "mean_difference": -0.0333, "mean_absolute_difference_as_percent_of_the_mean_size": 7.9, "mean_absolute_difference_in_changes_between_members_as_percent_of_their_mean_size": 33.3}, "LDA against r²SCAN+rVV10": {"on_each_member's_sign": {"agree": 3, "disagree": 0}, "on_each_pair's_order": {"agree": 3, "disagree": 0}, "mean_difference": 0.1, "mean_absolute_difference_as_percent_of_the_mean_size": 7.9, "mean_absolute_difference_in_changes_between_members_as_percent_of_their_mean_size": 22.2}}}, {"quantity": "the wurtzite phase's C33, in GPa", "methods_and_checks": ["DFT, for one domain at 0 K, from structures that the learned potential PET-MAD proposed. Each functional has its own relaxations. Against measurements, the stiffness of stress-free cells in r²SCAN+rVV10 had errors of −2 to +5% (5 values) in GaN."], "members": [{"member": "Mg", "r²SCAN+rVV10": 386.0, "r²SCAN": 381.0, "PBEsol": 364.0, "LDA": 389.0}, {"member": "Ca", "r²SCAN+rVV10": 343.0, "r²SCAN": 338.0, "PBEsol": 322.0, "LDA": 347.0}, {"member": "Zn", "r²SCAN+rVV10": 401.0, "r²SCAN": 396.0, "PBEsol": 380.0, "LDA": 407.0}], "agreement": {"margin": 1.5, "all methods": {"on_each_member's_sign": {"agree": 3, "disagree": 0}, "on_each_pair's_order": {"agree": 3, "disagree": 0}}, "r²SCAN against r²SCAN+rVV10": {"on_each_member's_sign": {"agree": 3, "disagree": 0}, "on_each_pair's_order": {"agree": 3, "disagree": 0}, "mean_difference": -5.0, "mean_absolute_difference_as_percent_of_the_mean_size": 1.3, "mean_absolute_difference_in_changes_between_members_as_percent_of_their_mean_size": 0.0}, "PBEsol against r²SCAN+rVV10": {"on_each_member's_sign": {"agree": 3, "disagree": 0}, "on_each_pair's_order": {"agree": 3, "disagree": 0}, "mean_difference": -21.3, "mean_absolute_difference_as_percent_of_the_mean_size": 5.7, "mean_absolute_difference_in_changes_between_members_as_percent_of_their_mean_size": 1.7}, "LDA against r²SCAN+rVV10": {"on_each_member's_sign": {"agree": 3, "disagree": 0}, "on_each_pair's_order": {"agree": 3, "disagree": 0}, "mean_difference": 4.33, "mean_absolute_difference_as_percent_of_the_mean_size": 1.2, "mean_absolute_difference_in_changes_between_members_as_percent_of_their_mean_size": 5.2}}}]}